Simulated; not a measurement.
{"series": "Guests put into the same voids of amorphous W₃₉Si₂₃N₃₈, in which only the guest changes", "guest": "W", "host": "amorphous W₃₉Si₂₃N₃₈", "what": "One extra W atom, put in turn into each cell's roomiest void and the roomiest that lies 4.5 Å or more from that, and the lowest way that was found out of the place in which it comes to rest. That can be the site of a host atom, which it has pushed away. These are single hops, often uphill or with neighbours moving too, and not a path across the film.", "method": "Plane-wave PAW DFT in our DFT code, in neutral cells at the host's own lattice, with a Gaussian smearing of 0.1 eV and no vibrational terms. r²SCAN relaxed the atoms to about 0.025 eV/Å, and ran climbing-image elastic bands to 0.06, at the one k-point (¼, ¼, ¼) and without the program's default test that a top has only one unstable direction. Its energies are single points with a search for lower electronic states, on a shifted 2×2×2 mesh, with a smooth cutoff centred on 510 eV, and are extrapolated to no smearing. PBEsol and RPBE have the same structures, scaled to the host's volume in that functional, with no relaxation or search of their own, so a very low barrier can come out negative. They start from r²SCAN's state, or for a foreign guest from V to Ni afresh, with a moment on it.", "search": "The learned potential PET-MAD-S 1.6 let the guest fall, up to six times, to any lower state that it found within 2 Å or behind a barrier under 0.3 eV. It then pulled it in up to 16 directions until it rested in a well 2 Å or more away, and relaxed up to six of those paths. r²SCAN ran up to four of the lowest. From r²SCAN's start, another learned potential then made bands to up to 32 points around the guest, and r²SCAN ran up to three of the lowest. Where r²SCAN met a lower start, both searches proposed again from there, for up to six rounds in all. r²SCAN's lowest band from the last start that moves the guest 1.8 Å or more is given, with any that ends in a well preferred. In 1 of the voids a like guest's result pointed to a much lower path or site, so its path, or its whole structure with this guest in its place, was tried too, with more rounds from any lower start. ", "definitions": "The solution energy is the cell's with the guest, less the host's and that of an atom of the guest's element. Where the host relaxed to a lower state once the guest was taken out, that state is the reference (host_settled_by_eV). The barrier is the path's top over its start, and the top over the element is the sum of those two. Any settling of the glass along the path counts in its top and end. An element's reference is its crystal, relaxed in each functional: body-centred cubic W. A rate is (kT/h) exp(−barrier/kT), with that prefactor assumed, for a guest that is already at the start. It ignores the hop back, and so is no rate of diffusion. Neighbours lie within 0.45 Å of the sum of the two covalent radii. Charges and volumes are Bader's, and are null where the program warned of unstable basins at or beside the guest, and for Be, whose charges proved erratic. Moments are Hirshfeld's, and in a host that is otherwise no magnet a small one on the cell alone may be an artefact. atoms_near lists those within 3.6 Å of the guest, by their x, y and z from it in Å. band is at the one k-point, and gives each image's distance of the guest from its start in Å, and its energy in eV. Of the other bands, an unfinished one was usually stopped as too high, so its top is no saddle, and one to no well ends under 0.05 eV below its top. band's_warnings are the program's own codes. estimated_change_at_a_relaxed_volume_eV comes from the pressures and the bulk modulus, and isn't included in any value.", "lab_check": "This missed its check. It rests on three loose measurements of Cu's activation energy, with a mark of 25% on average. The last probably includes the energy of solution, and our mean top over the element is 58% under it. We found no value that we could use for amorphous Ta–N, Ta–Si–N, Ti–Si–N, W–N or a carbide. In 32 scored cases in metallic glasses the same barrier was on average 53% off, and too low in all. So these single hops' barriers and rates shouldn't be taken for those of long-range diffusion. No solution energy was checked.", "known_errors": "Sites differ, so in nitrides and carbides a case's mean solution energy has a standard error of about 0.24 eV (34% of its typical size), and its mean barrier one of 0.23 eV (18%). In other hosts those are 0.16 eV (26%) and 0.18 eV (16%). A missed path leaves a barrier too high, and a missed site leaves a solution energy too high and usually its barrier too low. A settling of the glass that no run exposed counts as binding, and leaves a solution energy too low. The later rounds of the search lowered the first round's top by over 0.1 eV in 161 of 791 voids. In 5% of hops the motion across the top is chiefly the host's, so the barrier of the guest's own step may differ. In 15 cases, a search twice as hard from another seed moved 90 solution energies by a mean of 0.24 eV (31% of their mean size): 22 down and 14 up by over 0.1 eV, and at worst by 2.0. It moved 88 barriers by a mean of 0.29 eV (22% of their mean size): 22 down and 24 up by over 0.1 eV, and at worst by 2.5. It moved those 15 cases' mean barriers by a mean of 0.16 eV (12% of their mean size). Going from the one k-point to the mesh moved 1309 barriers of voids and vacancies by a mean of 0.05 eV (5% of their mean size), and a 3×3×3 mesh then moved 16 voids' barriers by a mean of 0.02 eV (1% of their mean size). VASP's r²SCAN, on the same structures, differed from 23 barriers by a mean of 0.005 eV (0.5% of their mean size). The test of a top's order left 13 voids' barriers unchanged, 12 of them in metallic glasses. Three more, in trial cells of nitrides, gave no comparison, as the repeat found a lower start. No larger cell was tried.", "the_host": {"cells": "3 periodic cells with no surface, chosen from four or five for a low energy and no strong Bragg peak, though so small a cell can be partly ordered or demixed. Learned potentials quenched them from the melt (NEP89, under 1 GPa, at about 7 and 30 K/ps), with springs to keep hot anions from pairing. The learned PET-MAD-S 1.6 annealed each briefly and kept whichever of 330 or more local disturbances, swaps of unlike atoms among them, lowered it, and r²SCAN relaxed it to about zero stress. Such a glass can still settle further, and a deposited film can be more porous, less pure or crystalline.", "atoms_in_a_cell": {"N": 43, "Si": 26, "W": 43}, "in_r²SCAN_without_spin": {"density_g_cm3": 10.99, "one_cell's_rough_bulk_modulus_GPa": 190, "states_at_the_Fermi_level_per_eV_and_atom": 0.27, "mean_Bader_charges_e": {"N": -1.89, "Si": 1.61, "W": 0.91}}}, "over_the_voids": {"solution_energy_eV": {"count": 6, "mean": {"r²SCAN": 0.25, "PBEsol": -0.11, "RPBE": 0.34}, "r²SCAN's_range": [-0.89, 1.16], "r²SCAN's_standard_error": 0.27, "methods'_agreement_beyond_0.05_eV": {"on_each_member's_sign": {"agree": 3, "disagree": 2, "too_close_to_tell": 1}, "on_each_pair's_order": {"agree": 13, "disagree": 2}}}, "barrier_eV": {"count": 6, "mean": {"r²SCAN": 2.18, "PBEsol": 2.19, "RPBE": 1.94}, "r²SCAN's_range": [1.48, 3.13], "r²SCAN's_standard_error": 0.25, "methods'_agreement_beyond_0.05_eV": {"on_each_member's_sign": {"agree": 6, "disagree": 0}, "on_each_pair's_order": {"agree": 13, "disagree": 1, "too_close_to_tell": 1}}}, "top_over_the_element_eV": {"count": 6, "mean": {"r²SCAN": 2.43, "PBEsol": 2.08, "RPBE": 2.28}, "r²SCAN's_range": [2.0, 3.23], "r²SCAN's_standard_error": 0.19, "methods'_agreement_beyond_0.05_eV": {"on_each_member's_sign": {"agree": 6, "disagree": 0}, "on_each_pair's_order": {"agree": 6, "disagree": 8, "too_close_to_tell": 1}}}}, "voids": [{"cell": 1, "solution_energy_eV": {"PBEsol": -0.02, "RPBE": 0.13}, "barrier_eV": {"r²SCAN": 2.21, "PBEsol": 2.35, "RPBE": 1.84}, "top_over_the_element_eV": {"PBEsol": 2.33, "RPBE": 1.97}, "end_over_start_eV": {"r²SCAN": -0.15, "PBEsol": -0.12, "RPBE": -0.18}, "log10_of_the_hop's_rate_per_s": {"100 °C": {"r²SCAN": -17.0, "PBEsol": -18.8, "RPBE": -12.0, "spread": 6.8}, "400 °C": {"r²SCAN": -3.4, "PBEsol": -4.4, "RPBE": -0.6, "spread": 3.8}}, "in_r²SCAN": {"start's_distance_from_the_void_Å": 1.2, "at_the_start": {"neighbours": {"N": {"count": 2, "shortest_Å": 2.07, "mean_Å": 2.1}, "Si": {"count": 3, "shortest_Å": 2.43, "mean_Å": 2.91}, "W": {"count": 6, "shortest_Å": 2.66, "mean_Å": 2.87}}, "charge_e": 0.75, "volume_Å³": 16.2, "moment_μB": 0.0, "atoms_near": "N -0.55 -1.75 -0.95; N 1.06 0.02 1.84; Si -2.37 0.45 -0.32; W -1.86 -1.71 0.83; W -0.77 0.71 2.53; W -0.66 1.72 -2.14; W 1.56 -2.28 -0.89; N 2.02 2.07 0.27; W 0.78 -2.15 1.99; W -1.58 2.62 0.45; Si 2.40 1.12 1.70; Si -0.53 -1.53 -2.72; Si 0.71 3.21 0.84; N 2.47 -2.19 0.82; N 1.31 1.76 -2.65; N 1.17 -1.72 -2.88; Si 2.60 1.97 -1.43"}, "host_atoms_displaced_over_1_Å_at_the_start": {"W": 1}, "rise_in_the_cell's_pressure_on_insertion_GPa": 1.77, "estimated_change_at_a_relaxed_volume_eV": {"solution_energy": -0.11, "barrier": -0.36}, "at_the_top": {"neighbours": {"N": {"count": 2, "shortest_Å": 2.1, "mean_Å": 2.28}, "Si": {"count": 1, "shortest_Å": 2.47, "mean_Å": 2.47}, "W": {"count": 7, "shortest_Å": 2.51, "mean_Å": 2.85}}, "charge_e": 0.45, "volume_Å³": 16.3, "moment_μB": 0.0, "atoms_near": "N 2.00 -0.02 0.66; N -0.19 -1.01 -2.22; Si -0.98 0.54 -2.20; W -0.71 -2.33 -0.61; W -2.39 0.73 0.55; W 0.97 1.63 1.76; W -0.73 -1.51 2.29; W -0.65 2.63 -0.96; W 1.80 -2.18 0.80; N -3.31 -0.94 0.18; Si 3.26 1.12 0.39; Si 1.59 3.09 -0.34; Si -1.34 2.74 1.78; N -1.62 -2.94 1.12"}, "moving_most_across_the_top": "the guest", "at_the_end": {"neighbours": {"N": {"count": 1, "shortest_Å": 2.04, "mean_Å": 2.04}, "Si": {"count": 2, "shortest_Å": 2.54, "mean_Å": 2.59}, "W": {"count": 8, "shortest_Å": 2.54, "mean_Å": 2.88}}, "charge_e": 0.35, "volume_Å³": 16.1, "moment_μB": 0.0}, "jump_Å": 3.05, "neighbours_left_behind": 7, "other_atoms_that_moved_over_1_Å": ["W 1.5"], "band": [[0.0, 0.0], [0.2, 0.22], [0.2, 1.22], [0.7, 1.06], [0.7, 1.2], [1.0, 1.54], [1.6, 2.25], [2.4, 1.62], [2.8, 1.09], [3.0, 0.32], [3.0, 0.01]], "other_bands'_tops_eV": ["2.31", "2.40", "2.80 (unfinished)", "2.97 (unfinished)", "3.27 (unfinished)"], "moved_with_spin": false, "rise_in_the_cell's_pressure_from_start_to_top_GPa": 2.31}}, {"cell": 1, "doubts": ["Some of these results are doubtful; see the notes after them."], "solution_energy_eV": {"r²SCAN": -0.89, "PBEsol": -1.14, "RPBE": -0.54}, "barrier_eV": {"r²SCAN": 3.13, "PBEsol": 3.27, "RPBE": 2.64}, "top_over_the_element_eV": {"r²SCAN": 2.24, "PBEsol": 2.14, "RPBE": 2.1}, "end_over_start_eV": {"r²SCAN": 3.0, "PBEsol": 3.11, "RPBE": 2.6}, "log10_of_the_hop's_rate_per_s": {"100 °C": {"r²SCAN": -29.4, "PBEsol": -31.3, "RPBE": -22.8, "spread": 8.5}, "400 °C": {"r²SCAN": -10.3, "PBEsol": -11.4, "RPBE": -6.7, "spread": 4.7}}, "host_settled_by_eV": {"r²SCAN": 0.89}, "in_r²SCAN": {"start's_distance_from_the_void_Å": 1.7, "at_the_start": {"neighbours": {"N": {"count": 3, "shortest_Å": 1.92, "mean_Å": 1.95}, "Si": {"count": 2, "shortest_Å": 2.46, "mean_Å": 2.71}, "W": {"count": 3, "shortest_Å": 2.7, "mean_Å": 2.95}}, "charge_e": 1.44, "volume_Å³": 14.8, "moment_μB": 0.0, "atoms_near": "N -1.37 -1.34 -0.11; N 1.19 0.88 1.25; N -0.72 1.86 -0.25; Si 1.22 -0.44 -2.09; W 1.46 2.23 -0.41; W -0.44 1.73 -2.32; Si -2.04 -1.58 1.47; N -1.47 -0.34 2.59; Si -2.29 2.20 0.32; N 0.84 -3.05 0.48; W -1.59 -1.81 -2.14; N -1.70 0.25 -2.86; Si 1.02 2.16 2.37; Si 2.19 -2.43 1.33; N 3.17 -1.63 0.09"}, "host_atoms_displaced_over_1_Å_at_the_start": {"N": 3, "Si": 1}, "rise_in_the_cell's_pressure_on_insertion_GPa": 0.58, "estimated_change_at_a_relaxed_volume_eV": {"solution_energy": -0.07, "barrier": -0.52}, "at_the_top": {"neighbours": {"N": {"count": 2, "shortest_Å": 1.96, "mean_Å": 1.97}, "Si": {"count": 4, "shortest_Å": 2.44, "mean_Å": 2.81}, "W": {"count": 4, "shortest_Å": 2.53, "mean_Å": 2.82}}, "charge_e": 1.08, "volume_Å³": 15.2, "moment_μB": 0.0, "atoms_near": "N -1.58 0.85 0.79; N 0.58 -0.84 1.70; Si 1.09 1.86 -1.14; W -2.07 0.61 -1.32; Si 0.93 -2.13 -1.04; W 2.65 -0.34 -0.97; W 0.63 -0.14 -2.80; W -1.49 -2.08 -1.67; Si 1.89 -0.10 2.47; Si -0.52 -1.77 2.53; N 2.83 0.70 1.21; Si -2.28 0.79 2.37"}, "moving_most_across_the_top": "Si, 2.5 Å from the guest", "at_the_end": {"neighbours": {"N": {"count": 2, "shortest_Å": 1.98, "mean_Å": 1.98}, "Si": {"count": 4, "shortest_Å": 2.5, "mean_Å": 2.83}, "W": {"count": 4, "shortest_Å": 2.53, "mean_Å": 2.76}}, "charge_e": 1.04, "volume_Å³": 15.0, "moment_μB": 0.0}, "jump_Å": 2.7, "neighbours_left_behind": 5, "other_atoms_that_moved_over_1_Å": ["Si 1.5"], "band": [[0.0, 0.0], [0.5, 0.7], [1.0, 0.72], [1.2, 0.79], [1.5, 1.98], [1.9, 2.23], [2.0, 2.49], [2.3, 2.97], [2.6, 3.17], [2.7, 3.16], [2.7, 3.03]], "other_bands'_tops_eV": ["3.56", "3.62", "3.68", "3.92 (unfinished)", "3.97 (unfinished)", "4.05 (unfinished)"], "moved_with_spin": false, "rise_in_the_cell's_pressure_from_start_to_top_GPa": 2.64}, "notes_on_the_results": {"doubts": ["The host settled by 0.9 eV around this guest, so its cell is no longer quite the one that other guests met."]}}, {"cell": 2, "solution_energy_eV": {"r²SCAN": 0.57, "PBEsol": 0.13, "RPBE": 0.7}, "barrier_eV": {"r²SCAN": 2.66, "PBEsol": 2.71, "RPBE": 2.35}, "top_over_the_element_eV": {"r²SCAN": 3.23, "PBEsol": 2.84, "RPBE": 3.05}, "end_over_start_eV": {"r²SCAN": 1.22, "PBEsol": 1.3, "RPBE": 1.07}, "log10_of_the_hop's_rate_per_s": {"100 °C": {"r²SCAN": -23.0, "PBEsol": -23.7, "RPBE": -18.9, "spread": 4.8}, "400 °C": {"r²SCAN": -6.8, "PBEsol": -7.1, "RPBE": -4.5, "spread": 2.6}}, "in_r²SCAN": {"start's_distance_from_the_void_Å": 2.0, "at_the_start": {"neighbours": {"N": {"count": 4, "shortest_Å": 2.15, "mean_Å": 2.17}, "Si": {"count": 4, "shortest_Å": 2.45, "mean_Å": 2.77}, "W": {"count": 4, "shortest_Å": 2.71, "mean_Å": 3.01}}, "charge_e": 1.19, "volume_Å³": 14.7, "moment_μB": 0.0, "atoms_near": "N 0.75 -1.17 -1.63; N -1.58 -0.08 -1.47; N -1.18 1.80 0.27; N -0.05 -0.01 2.20; Si 1.57 1.80 0.55; Si 1.50 -1.07 1.79; W 2.00 0.60 -1.73; W -0.79 1.98 -1.77; Si -0.73 -1.17 -2.56; Si 0.47 1.64 2.64; W 2.09 -2.35 -0.58; W 3.32 -0.09 0.44; Si -0.79 -1.44 3.04; Si -2.07 2.26 1.66; N 0.91 2.04 -2.70"}, "host_atoms_displaced_over_1_Å_at_the_start": {}, "rise_in_the_cell's_pressure_on_insertion_GPa": 0.7, "estimated_change_at_a_relaxed_volume_eV": {"solution_energy": -0.02, "barrier": -0.08}, "at_the_top": {"neighbours": {"N": {"count": 1, "shortest_Å": 2.08, "mean_Å": 2.08}, "Si": {"count": 3, "shortest_Å": 2.53, "mean_Å": 2.66}, "W": {"count": 7, "shortest_Å": 2.51, "mean_Å": 3.09}}, "charge_e": 0.55, "volume_Å³": 17.9, "moment_μB": 0.0, "atoms_near": "N 0.39 0.86 -1.85; W 0.00 -1.22 2.19; Si 0.71 1.30 2.05; W 2.24 -0.10 -1.29; Si -2.25 -0.86 1.04; Si -1.33 1.03 -2.29; W -1.92 -1.80 -1.17; Si -0.12 -3.15 0.43; W 1.21 2.67 -1.34; N -2.19 2.07 -1.22; W 2.62 -0.55 1.98; N 2.64 -1.93 -0.85; W 2.66 2.10 0.67; N -2.38 -0.33 -2.51; N 3.49 0.24 0.36; N -0.71 2.25 2.62"}, "moving_most_across_the_top": "the guest", "at_the_end": {"neighbours": {"N": {"count": 2, "shortest_Å": 2.09, "mean_Å": 2.1}, "Si": {"count": 4, "shortest_Å": 2.56, "mean_Å": 2.86}, "W": {"count": 6, "shortest_Å": 2.55, "mean_Å": 2.84}}, "charge_e": 0.77, "volume_Å³": 15.2, "moment_μB": 0.0}, "jump_Å": 3.35, "neighbours_left_behind": 8, "other_atoms_that_moved_over_1_Å": ["W 1.7"], "band": [[0.0, 0.0], [0.3, 0.45], [1.0, 0.64], [1.2, 0.44], [1.2, 0.7], [1.7, 2.04], [2.4, 2.79], [3.0, 2.12], [3.3, 1.74], [3.4, 1.21]], "other_bands'_tops_eV": ["2.82", "2.92", "3.08 (unfinished)", "3.75 (unfinished)", "3.89 (unfinished)", "3.24 (unfinished)"], "moved_with_spin": false, "rise_in_the_cell's_pressure_from_start_to_top_GPa": 1.2}}, {"cell": 2, "solution_energy_eV": {"r²SCAN": 0.16, "PBEsol": -0.22, "RPBE": 0.28}, "barrier_eV": {"r²SCAN": 1.9, "PBEsol": 1.91, "RPBE": 1.78}, "top_over_the_element_eV": {"r²SCAN": 2.06, "PBEsol": 1.69, "RPBE": 2.06}, "end_over_start_eV": {"r²SCAN": 1.63, "PBEsol": 1.65, "RPBE": 1.52}, "log10_of_the_hop's_rate_per_s": {"100 °C": {"r²SCAN": -12.8, "PBEsol": -12.9, "RPBE": -11.1, "spread": 1.8}, "400 °C": {"r²SCAN": -1.1, "PBEsol": -1.1, "RPBE": -0.2, "spread": 0.9}}, "in_r²SCAN": {"start's_distance_from_the_void_Å": 1.2, "at_the_start": {"neighbours": {"N": {"count": 4, "shortest_Å": 2.06, "mean_Å": 2.15}, "Si": {"count": 2, "shortest_Å": 2.75, "mean_Å": 2.96}, "W": {"count": 8, "shortest_Å": 2.64, "mean_Å": 3.05}}, "charge_e": 1.25, "volume_Å³": 13.6, "moment_μB": 0.0, "atoms_near": "N 1.23 1.65 0.15; N 1.12 -0.88 1.64; N -1.57 -0.18 -1.50; N -0.95 1.46 1.31; W -0.27 -2.39 1.09; W 1.51 -1.17 -1.97; Si -1.21 1.58 -1.89; W 0.26 0.53 2.72; W 2.61 -1.49 0.39; W -0.95 -2.34 -1.71; W 1.19 2.19 -1.87; Si -2.54 1.78 0.72; W 0.48 3.10 1.38; N -2.34 2.44 -0.85; W -2.85 -1.18 1.81"}, "host_atoms_displaced_over_1_Å_at_the_start": {"N": 1}, "rise_in_the_cell's_pressure_on_insertion_GPa": 0.34, "estimated_change_at_a_relaxed_volume_eV": {"solution_energy": 0.0, "barrier": -0.04}, "at_the_top": {"neighbours": {"N": {"count": 4, "shortest_Å": 2.05, "mean_Å": 2.2}, "W": {"count": 8, "shortest_Å": 2.59, "mean_Å": 3.0}}, "charge_e": 1.22, "volume_Å³": 14.5, "moment_μB": 0.0, "atoms_near": "N 0.00 -1.88 0.82; N -1.97 0.59 0.25; N 0.12 1.79 -1.15; N 1.33 0.10 2.16; W 2.12 1.02 -1.09; W -1.85 -1.11 1.55; W -0.90 2.47 0.49; N 2.75 -0.64 0.08; W 1.50 -2.39 -0.62; W 0.50 1.92 2.49; W 0.23 -1.86 -2.74; W 0.14 1.29 -3.08; W -1.24 -3.12 -0.24; Si 2.93 -0.33 1.73"}, "moving_most_across_the_top": "the guest", "at_the_end": {"neighbours": {"N": {"count": 4, "shortest_Å": 2.05, "mean_Å": 2.08}, "W": {"count": 7, "shortest_Å": 2.63, "mean_Å": 2.98}}, "charge_e": 1.42, "volume_Å³": 13.1, "moment_μB": 0.0}, "jump_Å": 2.3, "neighbours_left_behind": 7, "other_atoms_that_moved_over_1_Å": ["W 1.3"], "band": [[0.0, 0.0], [0.2, 0.25], [0.6, 0.51], [1.0, 0.31], [1.0, 0.4], [1.0, 0.57], [1.0, 0.37], [1.3, 0.82], [1.9, 1.85], [2.3, 1.51]], "other_bands'_tops_eV": ["1.85", "2.41", "2.29 (unfinished)", "4.45 (unfinished)", "4.91 (unfinished)"], "moved_with_spin": false, "rise_in_the_cell's_pressure_from_start_to_top_GPa": 0.87}}, {"cell": 3, "doubts": ["Some of these results are doubtful; see the notes after them."], "solution_energy_eV": {"r²SCAN": 0.31, "PBEsol": -0.16, "RPBE": 0.43}, "barrier_eV": {"r²SCAN": 1.7, "PBEsol": 1.64, "RPBE": 1.88}, "top_over_the_element_eV": {"r²SCAN": 2.0, "PBEsol": 1.48, "RPBE": 2.31}, "end_over_start_eV": {"r²SCAN": 1.1, "PBEsol": 0.98, "RPBE": 1.04}, "log10_of_the_hop's_rate_per_s": {"100 °C": {"r²SCAN": -10.0, "PBEsol": -9.2, "RPBE": -12.5, "spread": 3.3}, "400 °C": {"r²SCAN": 0.4, "PBEsol": 0.9, "RPBE": -0.9, "spread": 1.8}}, "host_settled_by_eV": {"r²SCAN": 0.81}, "in_r²SCAN": {"start's_distance_from_the_void_Å": 2.8, "at_the_start": {"neighbours": {"N": {"count": 5, "shortest_Å": 2.01, "mean_Å": 2.13}, "Si": {"count": 2, "shortest_Å": 2.9, "mean_Å": 3.0}, "W": {"count": 6, "shortest_Å": 2.65, "mean_Å": 2.98}}, "charge_e": 1.59, "volume_Å³": 13.0, "moment_μB": 0.0, "atoms_near": "N 1.85 -0.59 0.51; N -1.54 1.09 0.71; N 0.93 -0.96 -1.70; N -0.87 -1.83 0.83; N 1.06 1.98 0.02; W 0.96 -2.47 -0.07; W -0.26 2.08 1.89; W 1.60 0.03 2.33; Si -0.39 -0.72 -2.78; N -0.56 1.01 -2.75; Si -2.89 0.12 1.13; W 0.72 2.19 -2.12; W -1.92 -2.39 -0.79; W -0.66 -1.40 2.86; Si 2.47 -0.35 -2.38; N -3.35 -0.85 -0.24; N 2.65 1.34 -1.84; Si 2.82 2.16 -0.34; N -1.85 -1.58 -2.62"}, "host_atoms_displaced_over_1_Å_at_the_start": {"N": 1, "W": 1}, "rise_in_the_cell's_pressure_on_insertion_GPa": 1.13, "estimated_change_at_a_relaxed_volume_eV": {"solution_energy": -0.07, "barrier": 0.07}, "at_the_top": {"neighbours": {"N": {"count": 6, "shortest_Å": 2.03, "mean_Å": 2.16}, "Si": {"count": 3, "shortest_Å": 2.8, "mean_Å": 2.89}, "W": {"count": 5, "shortest_Å": 2.76, "mean_Å": 3.14}}, "charge_e": 1.96, "volume_Å³": 12.5, "moment_μB": 0.0, "atoms_near": "N -1.69 -0.03 1.13; N -0.66 0.18 -1.94; N 1.18 1.08 1.31; N 1.24 -1.43 1.07; N 0.45 -1.91 -1.03; N 2.10 0.33 -1.12; W -0.63 1.05 2.47; Si -0.79 -1.58 -2.17; Si 2.61 1.17 0.31; Si 2.05 -1.41 -1.66; W 1.04 2.14 -1.90; W 0.48 2.99 0.94; W 1.18 -0.89 2.91; W 0.61 -3.38 0.56; N -1.24 -3.00 1.50"}, "moving_most_across_the_top": "W, 3.0 Å from the guest", "at_the_end": {"neighbours": {"N": {"count": 4, "shortest_Å": 1.9, "mean_Å": 2.03}, "Si": {"count": 1, "shortest_Å": 3.01, "mean_Å": 3.01}, "W": {"count": 3, "shortest_Å": 2.74, "mean_Å": 3.0}}, "charge_e": 1.86, "volume_Å³": 14.3, "moment_μB": 0.0}, "jump_Å": 2.33, "neighbours_left_behind": 9, "other_atoms_that_moved_over_1_Å": ["W 1.7", "Si 1.1"], "band": [[0.0, 0.0], [0.1, 0.1], [0.5, 0.9], [0.9, 1.28], [1.0, 1.36], [1.2, 1.67], [1.2, 1.38], [1.5, 1.6], [1.9, 1.44], [2.3, 0.98], [2.3, 0.86]], "other_bands'_tops_eV": ["1.67", "1.90 (unfinished)", "2.48 (unfinished)", "2.90 (unfinished)"], "moved_with_spin": false, "rise_in_the_cell's_pressure_from_start_to_top_GPa": -1.1}, "notes_on_the_results": {"doubts": ["The host settled by 0.8 eV around this guest, so its cell is no longer quite the one that other guests met."]}}, {"cell": 3, "doubts": ["Some of these results are doubtful; see the notes after them."], "solution_energy_eV": {"r²SCAN": 1.16, "PBEsol": 0.75, "RPBE": 1.04}, "barrier_eV": {"r²SCAN": 1.48, "PBEsol": 1.25, "RPBE": 1.17}, "top_over_the_element_eV": {"r²SCAN": 2.64, "PBEsol": 2.01, "RPBE": 2.21}, "end_over_start_eV": {"r²SCAN": -0.88, "PBEsol": -0.99, "RPBE": -0.87}, "log10_of_the_hop's_rate_per_s": {"100 °C": {"r²SCAN": -7.0, "PBEsol": -4.0, "RPBE": -2.9, "spread": 4.1}, "400 °C": {"r²SCAN": 2.1, "PBEsol": 3.8, "RPBE": 4.4, "spread": 2.3}}, "in_r²SCAN": {"start's_distance_from_the_void_Å": 0.2, "at_the_start": {"neighbours": {"N": {"count": 3, "shortest_Å": 2.04, "mean_Å": 2.06}, "Si": {"count": 4, "shortest_Å": 2.48, "mean_Å": 2.69}, "W": {"count": 4, "shortest_Å": 2.68, "mean_Å": 2.77}}, "charge_e": 1.0, "volume_Å³": 13.7, "moment_μB": 0.0, "atoms_near": "N 0.98 0.15 1.78; N -1.24 -1.61 -0.15; N -0.57 1.99 0.42; Si 0.67 1.33 -1.98; Si -2.23 -0.68 0.97; Si -0.14 -2.32 -1.24; W -0.81 1.08 2.31; W 1.92 -1.03 -1.70; W 2.44 -1.02 0.94; W -2.33 1.46 -0.69; N -0.98 1.60 -2.47; N 1.01 -2.41 1.69; Si 0.82 2.99 0.24; Si 0.64 -1.31 3.00; N 1.46 2.79 -1.40; N -2.88 -0.21 -2.00"}, "host_atoms_displaced_over_1_Å_at_the_start": {}, "rise_in_the_cell's_pressure_on_insertion_GPa": 2.16, "estimated_change_at_a_relaxed_volume_eV": {"solution_energy": -0.11, "barrier": -0.04}, "at_the_top": {"neighbours": {"N": {"count": 3, "shortest_Å": 1.93, "mean_Å": 2.23}, "Si": {"count": 5, "shortest_Å": 2.51, "mean_Å": 2.72}, "W": {"count": 4, "shortest_Å": 2.69, "mean_Å": 2.94}}, "charge_e": 0.84, "volume_Å³": 14.8, "moment_μB": 0.0, "cell's_moment_μB": 0.4, "atoms_near": "N 0.50 0.30 1.84; N -0.92 1.90 0.17; Si -2.28 -0.83 0.65; Si 0.40 1.23 -2.19; Si -0.65 -2.07 -1.33; N 0.57 -2.25 1.28; W 1.54 -1.12 -1.91; W -1.32 1.11 2.11; Si 0.47 2.91 -0.01; Si 0.31 -1.24 2.76; W -2.62 1.29 -0.88; N -2.14 -2.23 -0.39; N -1.29 1.45 -2.56; W 2.59 -1.83 0.78; N 1.64 2.62 1.16; N 1.13 2.74 -1.65; Si 3.32 0.40 -0.74"}, "moving_most_across_the_top": "W, 6.3 Å from the guest", "at_the_end": {"neighbours": {"N": {"count": 2, "shortest_Å": 2.05, "mean_Å": 2.11}, "Si": {"count": 4, "shortest_Å": 2.55, "mean_Å": 2.93}, "W": {"count": 6, "shortest_Å": 2.55, "mean_Å": 2.91}}, "charge_e": 0.7, "volume_Å³": 15.8, "moment_μB": 0.0}, "jump_Å": 2.58, "neighbours_left_behind": 6, "other_atoms_that_moved_over_1_Å": ["W 1.1", "W 1.0"], "band": [[0.0, 0.0], [0.3, 0.88], [0.4, 0.99], [0.4, 1.24], [0.4, 1.34], [0.5, 0.86], [0.4, 0.68], [1.0, 1.32], [1.8, 0.43], [2.4, -0.61], [2.6, -0.93]], "other_bands'_tops_eV": ["1.81", "1.98", "1.55 (unfinished)", "3.99 (unfinished)"], "moved_with_spin": false, "rise_in_the_cell's_pressure_from_start_to_top_GPa": 0.41}, "notes_on_the_results": {"doubts": ["The motion across the top is chiefly that of other atoms, so the barrier of the hopping atom's own step may differ."]}}], "run_times": ["a search for paths on the learned potential PET-MAD-S 1.6 (113 atoms): 3,667 s on 16 vCPUs (AMD EPYC).", "r²SCAN relaxations and elastic bands in our DFT code, for a guest in a void, 24 runs (113 atoms): 40 to 192 s each on one H100.", "searches for saddles and their ends with a learned potential, and not DFT, 11 runs (113 atoms): 58 to 186 s each on one shared H100.", "a search for paths on the learned potential PET-MAD-S 1.6, 6 runs (113 atoms): 1,640 to 2,863 s each on 4 vCPUs (AMD EPYC, Intel Xeon).", "searches for lower electronic states, and single points in r²SCAN, PBEsol and RPBE, in our DFT code, 10 runs (112 to 113 atoms): 30 to 128 s each on one H100.", "r²SCAN relaxation of an element's crystal in our DFT code (1 atoms): 9 s on 8 vCPUs (AMD EPYC).", "PBEsol relaxation of an element's crystal in our DFT code (1 atoms): 7 s on 8 vCPUs (AMD EPYC).", "RPBE relaxation of an element's crystal in our DFT code (1 atoms): 8 s on 8 vCPUs (AMD EPYC).", "searches for lower electronic states, and single points in r²SCAN, PBEsol and RPBE, in our DFT code, 2 runs (112 atoms): 32 s each on one H200."]}